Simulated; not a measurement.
{"formula": "LaMgPdGe2", "space_group": "I-4m2", "property": "surface energy and work function", "of": {"face": "(1 0 1)", "terminations": ["Mg, with Ge at 0.55 Å beneath it as cut", "La, with Pd at 1.00 Å beneath it as cut"]}, "method": {"name": "r²SCAN on a slab", "program": "dft", "known_error": "In our r²SCAN tests, work functions were 0.2 eV too low on average and up to 0.7 (37 faces of 16 crystals), and five elements' mean surface energies within 21% of measurement; compounds' are untested."}, "notes": ["The surface stress is rough: in our test on one face of a metal, it went from 0.8 to 1.9 N/m with the mesh and the thickness.", "The cut breaks 15.7 La–Ge (3.26 Å), 11.8 La–Mg (3.51 Å), 7.9 Mg–Pd (3.02 Å), 3.9 La–Pd (3.51 Å), 3.9 Mg–Ge (2.63 Å) and 3.9 Pd–Ge (2.63 Å) bonds per nm², for the two new faces together.", "The slab's two sides differ, so its energy and stress are their means, and any pair of numbers is in the order of the terminations.", "The slab is bare and stoichiometric. A learned potential (PET-OMat) chose its cut and starting positions, from which r²SCAN relaxed it, with its middle held. A reconstruction may have been missed, and no other thickness was tried."], "values": {"mean_surface_energy_J_per_m2": 1.22, "work_function_eV": [3.54, 2.09], "mean_tensile_surface_stress_averaged_over_directions_N_per_m": 0.7, "outer_atoms_move_out_from_slab_middle_A": [{"Mg": -0.12}, {"La": -0.28}]}, "structure": {"cell": {"a": 4.265, "c": 11.148}, "sites": [["La", "2a", 0, 0, 0], ["Mg", "2c", 0, 0.5, 0.25], ["Pd", "2d", 0, 0.5, 0.75], ["Ge", "4e", 0, 0, 0.3882]], "relaxed_in": "r²SCAN", "starting_structure": "a calculated one from the Open Quantum Materials Database", "slab": {"atoms": 20, "thickness_A": 15.9, "surface_cell": {"a": 4.27, "b": 6.34, "gamma": 109.7}}}, "ground_state": {"method": "r²SCAN", "program": "dft", "energy_above_hull_meV_per_atom": 0, "magnetic_order": "none"}, "notes_on_the_results": {"notes": ["Another cut of this face gives 1.31 J/m², as the mean of its two sides."]}, "run_times": {"this_property": ["The learned potential PET-OMat, first guess at the structure, which DFT may not use (5 atoms): 8 s on 4 vCPUs (AMD EPYC).", "The learned potential PET-OMat, screening and relaxations of candidate slabs, 3 runs (at most 112 atoms): from 28 s (1 face) to 2.6 min (12 faces) on 16 vCPUs (AMD EPYC), summing to 3.9 min.", "r²SCAN relaxation in a fixed cell, 7 runs (cell with vacuum): from 41 s (15 atoms, 81 k-points, 5 steps) to 5.0 min (60 atoms, 25 k-points, 5 steps) on 16 vCPUs (Intel Xeon), summing to 17 min.", "r²SCAN single point, 10 runs: from 37 s (15 atoms, 169 k-points, cell with vacuum) to 8.8 min (60 atoms, 49 k-points, cell with vacuum) on 16 vCPUs (Intel Xeon), summing to 25 min.", "r²SCAN single point, 3 runs (5 atoms): from 1.7 min (2,028 k-points) to 2.8 min (2,184 k-points) on 4 vCPUs (Intel Xeon), summing to 6.7 min.", "Together these used 13 vCPU-hours.", "These runs were for 7 cuts of its faces together."]}}